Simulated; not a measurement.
{"formula": "V4Ru3Pt2", "space_group": "C2/m", "property": "plasma frequency and Fermi velocity", "method": {"name": "r²SCAN", "program": "The DFT code and BoltzTraP2 26.3.1", "known_error": "In our tests on 28 metals, its plasma frequencies missed the measured ones by 13% in the median and were mostly too high, most of all in the magnets Fe and FeSn, at 1.7 and 2.6 times the measured."}, "notes": ["BoltzTraP2 interpolated the bands from 3682 irreducible k-points. The sums over the Fermi surface are at 300 K, without spin–orbit coupling. The plasma frequency is Drude's, unscreened. All electrons are taken to have one mean free path λ, which isn't calculated. Correlations that make electrons heavier are left out.", "These are the figures of the magnetic order that is given, and can change much with that order.", "The remaining notes are on the crystal's structure and ground state.", "r²SCAN can give a metal moments that are too large, or that the real one lacks, and can choose the wrong order."], "structure": {"cell": {"a": 8.358, "b": 3.876, "c": 7.946, "beta": 104.4}, "sites": [["V", "4i", 0.0105, 0, 0.3443], ["V", "4i", 0.3385, 0, 0.1127], ["Ru", "2a", 0, 0, 0], ["Ru", "4i", 0.3367, 0, 0.4348], ["Pt", "4i", 0.3326, 0, 0.7794]], "relaxed_in": "r²SCAN", "starting_structure": "a calculated one from the Alexandria database"}, "values": {"plasma_frequency_eV": 3.91, "rms_fermi_velocity_1e5_m_per_s": 3.36, "resistivity_times_mean_free_path_1e-16_ohm_m2": 11.8, "lowest_plasma_frequency_eV": 3.56, "highest_plasma_frequency_eV": 4.36, "resistivity_times_mean_free_path_along_best_axis_1e-16_ohm_m2": 9.53, "resistivity_times_mean_free_path_along_worst_axis_1e-16_ohm_m2": 14.4, "spin_polarisation_of_current_percent": 12}, "ground_state": {"method": "r²SCAN", "program": "dft", "energy_above_hull_meV_per_atom": 137, "magnetic_order": "ferromagnetic"}, "notes_on_the_results": {"notes": ["The plasma frequency is 4.36 eV along b, 3.76 at 2° from c and 3.56 at 2° from the normal to the bc plane, with a root mean square of 3.91.", "The resistivity times λ is 9.53 × 10⁻¹⁶ Ω m² along b, 12.4 at 6° from c and 14.4 at 6° from the normal to the bc plane, with a harmonic mean of 11.8.", "The mean plasma frequency is 2.92 eV for the majority spin and 2.60 eV for the minority spin, which add in squares. In these sums the two spins have 0.45 and 0.27 states per eV and atom, with root-mean-square velocities of 3.19 and 3.63 × 10⁵ m/s. With one relaxation time, the current's spin polarisation is 12%, in favour of the majority spin."]}, "run_times": {"this_property": ["r²SCAN single point with band energies, 15 runs (9 atoms, 960 k-points, spin-polarised): from 18 s (bands at 164 k-points) to 76 s (bands at 320 k-points) on 16 vCPUs, summing to 11 min.", "BoltzTraP2, band interpolation and Boltzmann transport, 3 runs (9 atoms): from 5 s (20 bands, 164 irreducible k-points) to 11 s (21 bands, 1,214 irreducible k-points) on 4 vCPUs (Intel Xeon), summing to 22 s.", "BoltzTraP2, band interpolation and Boltzmann transport (9 atoms, 21 bands, 3,682 irreducible k-points): 43 s on 32 vCPUs (AMD EPYC).", "Together these used 3.3 vCPU-hours."]}}